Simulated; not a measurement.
{"formula": "Cu3SbS4", "space_group": "Pmn2_1", "property": "point defect", "of": {"defect": "Sb vacancy"}, "method": {"name": "r²SCAN supercell at one k-point, searched from several starting structures in PBEsol, corrected for its size, and set against HSE06's band edges", "program": "VASP 6.6.1, with our DFT code for the band edges and the permittivity, and pydefect 0.10.1 for the correction", "known_error": "This sort of defect wasn't checked systematically, but donors' levels deeper than 0.1 eV were 0.4 eV from measured ones on average, and anion vacancies' 0.6 eV; formation energies were 0.5 eV off for Schottky and Frenkel pairs, nearly all in halides, and a like calculation of neutral oxygen vacancies was 0.8 eV off; those tests had no host whose gap r²SCAN closes."}, "notes": ["Charges from +3 to −5 were calculated, in a supercell of 64 atoms whose images lie 11.8 Å apart. There, at one mean-value k-point, away from Γ, VASP relaxed 60 defect structures with PBEsol, and then, with r²SCAN, the best at each charge that the defect held. A relaxation stops, often at its first step in the second functional, once it is predicted to gain under 4 meV more in the first or 8 meV in the second, and that gain is counted. One that runs out of steps may have up to 50 meV left. The size correction (after Kumagai and Oba) uses a static permittivity of 19 to 26 by axis, from our DFT code's perturbation theory with r²SCAN. That functional gives this crystal next to no gap, so the permittivity is a rough one, from a coarse k-mesh that avoids the points of high symmetry.", "Only the nearest neighbours are listed, so longer bonds may be left out.", "The values leave out spin–orbit coupling.", "The remaining notes are on the crystal's structure and ground state.", "A real form can lie above another if it is made at high pressure or temperature. DFT can also misrank two forms, as r²SCAN puts rutile above anatase, and hcp Co above bcc.", "r²SCAN puts Cu's and Ag's filled d levels too high, so such a compound's gap is typically 0.6 to 1.1 eV too narrow, and can close."], "caution": "Some of these results are doubtful; see the notes after them.", "values": {"stable_charges": null, "transition_levels": null, "formation_energy_with_fermi_level_at_valence_band_top_eV": null, "formation_energy_with_fermi_level_in_mid_gap_eV": null}, "structure": {"cell": {"a": 7.551, "b": 6.544, "c": 6.266}, "sites": [["Cu", "2a", 0, 0.1664, 0], ["Cu", "4b", 0.2514, 0.3316, 0.499], ["Sb", "2a", 0, 0.8333, 0.5026], ["S", "2a", 0, 0.1802, 0.6356], ["S", "2a", 0, 0.8324, 0.1145], ["S", "4b", 0.2388, 0.3428, 0.1352]], "relaxed_in": "r²SCAN", "starting_structure": "a calculated one from the Materials Project"}, "ground_state": {"method": "r²SCAN", "program": "our DFT code", "energy_above_hull_meV_per_atom": 21, "magnetic_order": "none"}, "notes_on_the_results": {"notes": ["The band edges are HSE06's, by our DFT code, 0.5 eV apart. Aligned by the mean electrostatic potential, HSE06's valence-band top lies 0.61 eV below r²SCAN's, and its conduction-band bottom 0.13 eV below r²SCAN's, whose gap is 0.00 eV with the supercell's settings. Since its bands meet or nearly do, r²SCAN's edges needn't be the same states as HSE06's, so whatever rests on them is rough. Unless it is said below, a deep level stays put while those edges move, so its depth changes by that edge's shift.", "The defect's levels aren't settled, since at a charge of −5 the whole cell rearranged. Started from the same rearrangement, the perfect supercell gains nothing that matters in PBEsol, so the rearrangement is the defect's own, and reaches too far for this cell.", "The study goes on without counting those runs of the defect, so none of the numbers below is settled. That leaves no calculated state at a charge of −5, though one there may be stable. It may lie far lower, so any formation energy below may be far too high, and any charge beyond those that were calculated is a guess. The states that are counted give no level in the gap.", "At a charge of 0, with one unpaired electron and 38% of the atoms' spin on six Cu and two S, one S atom nearby moves 2.5 Å, into the empty site, and then has 2 S at 2.10 Å.", "Formation energy, not settled: 1.35 eV with the Fermi level in mid-gap (1.35 eV at the valence-band top and 1.35 eV at the conduction-band bottom), under the conditions of growth that favour the defect most, with a chemical potential, counted from the element at 0 K, of −0.85 eV for Sb, in equilibrium with elemental S, solid Cu₉Sb₄S₁₂ (structure by analogy) and solid CuS from our own calculations. These energies put the crystal 21 meV per atom above its competing phases of other formulas, which is within the functional's error, so it is taken as level with them, which narrows the chemical potentials' range or fixes them.", "At a charge of −3 and −5 at least one starting structure didn't settle, or rearranged the whole cell, and is left out. At a charge of −3 or above, the vacancy's holes can bond the anions around it in many ways. So further starting structures brought those anions together, or moved one towards the empty site. The most promising new structures, if any, were also relaxed in r²SCAN, and count where it finds them clearly lower. A still lower one isn't ruled out. Not every starting structure settled in the search for a distortion that traps a hole at a charge of −1, so a lower state at a charge of 0 may have been missed.", "The remaining notes are on the crystal's structure and ground state.", "Another structure of this formula, a measured one (COD 9011133) in space group I-42m, lies 7 meV per atom below the crystal."]}, "run_times": {"this_property": ["Our DFT code, r²SCAN single point (16 atoms, 36 k-points): 13 s on 4 vCPUs (AMD EPYC).", "Our DFT code, HSE06 single point with band energies, 2 runs (16 atoms, 54 k-points, bands at 4 k-points): 3.1 to 3.6 min each on 16 vCPUs (AMD EPYC).", "Our DFT code, HSE06 single point (16 atoms, 54 k-points): 1.7 min on 16 vCPUs (AMD EPYC).", "Our DFT code, r²SCAN single point with band energies (16 atoms, 64 k-points, bands at 4 k-points): 17 s on 4 vCPUs (AMD EPYC).", "Our DFT code, r²SCAN DFPT permittivity and Born charges with their ground state (16 atoms, 36 k-points): 4.6 min on 16 vCPUs (AMD EPYC).", "Our DFT code, r²SCAN DFPT Γ-point phonons with their ground state (16 atoms, 36 k-points): 47 min on 16 vCPUs (AMD EPYC).", "pydefect, finite-size charge corrections, 72 runs: 2 to 4 s each on 4 vCPUs, summing to 2.8 min.", "Its runs, timed or not, include those on the perfect crystal, and any on an element, but not those behind its hull of competing phases."]}}